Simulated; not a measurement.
{"reaction": "WO2(OiPr)2 → WO2(OiPr) + OiPr", "what": "Loss of OiPr from diisopropoxodioxotungsten as a radical, in the gas", "ligands": {"OiPr": "isopropoxo"}, "about": "Each species is calculated as one uncharged molecule in vacuum, in its lowest form found, whatever its form in a real solid, liquid or vapour. Molecules are chosen to fill series, and some have never been made.", "series": ["Loss of OiPr from MO2(OiPr)2 as a radical, in the gas", "Loss of X from WO2X2 as a radical, in the gas"], "method": {"program": "The DFT code, in Gaussian basis sets, with all electrons and scalar relativity (X2C).", "structures": "Shapes, conformers and spins were searched with the learned potential OrbMol-v2. The lowest few of each spin were then relaxed in PBE0-D3(BJ), which also gave the harmonic vibrations. That used x2c-TZVPPall on C and H, and the energies' basis on other atoms.", "energies": "Single points on those structures, each with a search for lower electronic states, in x2c-TZVPPall (quadruple zeta from K on) with added diffuse functions, and with no counterpoise correction. Open shells are unrestricted, and so is a singlet where that lowers it. Each species has the spin that is lowest in ωB97M-V, which is the main method. ωB97M(2) is a double hybrid. Its second-order term can fail badly for a partly filled d shell, above all in the first row.", "CCSD(T)": "On restricted Hartree–Fock orbitals, in x2c-TZVPPall, plus MP2's change on going to x2c-QZVPPall with added diffuse functions. Hf to Hg instead have cc-pwCVTZ-PP and cc-pwCVQZ-PP, with core potentials. The valence is correlated, with any shells just under it, and the rest is frozen. It isn't extrapolated to a complete basis.", "thermal_terms": "An ideal gas at 1 bar, of rigid rotors with PBE0-D3(BJ)'s unscaled harmonic vibrations. The entropy of modes under about 100 cm⁻¹ is damped by Grimme's formula. Only one conformer counts, so entropies and free energies of floppy molecules are rough. All the methods share these terms, and the spin–orbit shift.", "charges_and_bond_orders": "Intrinsic charges and spin populations come from the DFT code's own form of intrinsic atomic orbitals, and bond orders are Wiberg–Mayer indices in similar orbitals.", "spin_orbit_coupling": "Its shift is that of self-consistent two-component PBE0, in a triple-zeta basis with spin–orbit core potentials on heavy atoms. A light degenerate radical has its first-order lowering instead, and a free F, Cl or Br atom has its hydride's shift plus that lowering (an atom's from the DFT code's built-in PBE atom)."}, "check_against_measurements": "This reaction counts as unchecked, as the check had too few cases like it. On 30 measured transition metals' bond enthalpies (nearly all to F, Cl or methyl, and none of them to Zr or Hf), ωB97M-V is off by a mean of 18 kJ/mol (4.8%), and passes the marks that were set beforehand.", "check_of_the_search": "Of 139 random reactions that were searched again, with 2.5 times the effort and other random starts, 0 of 263 species and 2 of 32 saddles came out over 4 kJ/mol lower. The largest fall in a barrier was 41 kJ/mol (13%). The reaction enthalpies moved by a mean of 0.1 kJ/mol (0.04%). That leaves out 1 whose repeat hadn't ended.", "products_less_reactants": {"enthalpy_at_298_K_kJ_per_mol": {"ωB97M-V": 448.7, "PBE0-D3(BJ)": 443.4, "r²SCAN-D4": 447.3, "ωB97M(2)": 460.7, "CCSD(T)": 461.5}, "agreement": "The 5 values agree on its sign. They span 18 kJ/mol, or 4% of ωB97M-V's.", "its_parts_kJ_per_mol": {"ωB97M-V electronic energy": 461.0, "spin–orbit shift": -1.0, "PBE0-D3(BJ) zero-point energy": -12.4, "heating to 298 K": 1.2}, "PBE0-D3(BJ)_entropy_at_298_K_J_per_mol_K": 203, "ωB97M-V_Gibbs_energy_at_1_bar_kJ_per_mol": {"298 K": 388, "500 K": 345, "700 K": 302}, "D3(BJ)_dispersion's_part_of_PBE0's_value_kJ_per_mol": 15.6}, "the_broken_bond_in_PBE0-D3(BJ)": {"ligand": "OiPr", "distances_Å": {"W–O": 1.854}, "bond_order": 0.92, "relaxed_force_constant_N_per_m": 453, "ligand's_intrinsic_charge_e": -0.31, "ligand's_Bader_charge_e": -0.52, "electronic_energy_to_part_the_unrelaxed_fragments_kJ_per_mol": 477, "their_relaxation_afterwards_kJ_per_mol": {"the rest": -15, "the ligand": -7}}, "ceilings_on_the_rate": {"method": "A rough ceiling, as no path was searched: the equilibrium constant, times the rate at which the two products would rejoin if every collision of hard spheres 5 Å across did so, and at most kT/h. A barrier to rejoining, a change of spin or the need to line up makes the real rate lower, perhaps by powers of ten. It's the forward rate alone, in the high-pressure limit, so a small molecule at a reactor's pressure can be far slower, and a surface far faster. The rates aren't checked against measurements, and an error of 10 kJ/mol changes one 8-fold at 300 °C. The methods share their entropies, whose error can be tenfold too, and isn't in the spread.", "200 °C": {"log10_of_the_rate_per_s": {"ωB97M-V": -29.0, "PBE0-D3(BJ)": -28.4, "r²SCAN-D4": -28.8, "ωB97M(2)": -30.3, "CCSD(T)": -30.4}, "spread_across_methods_in_powers_of_ten": 2.0, "in_ωB97M-V": {"set_by": "the products' parting", "ΔH_kJ_per_mol": 447, "log10_of_the_prefactor_of_exp(−ΔH/RT)_per_s": 20.4}}, "300 °C": {"log10_of_the_rate_per_s": {"ωB97M-V": -20.3, "PBE0-D3(BJ)": -19.8, "r²SCAN-D4": -20.2, "ωB97M(2)": -21.4, "CCSD(T)": -21.5}, "spread_across_methods_in_powers_of_ten": 1.6, "in_ωB97M-V": {"set_by": "the products' parting", "ΔH_kJ_per_mol": 446, "log10_of_the_prefactor_of_exp(−ΔH/RT)_per_s": 20.4}}, "400 °C": {"log10_of_the_rate_per_s": {"ωB97M-V": -14.2, "PBE0-D3(BJ)": -13.8, "r²SCAN-D4": -14.1, "ωB97M(2)": -15.1, "CCSD(T)": -15.2}, "spread_across_methods_in_powers_of_ten": 1.4, "in_ωB97M-V": {"set_by": "the products' parting", "ΔH_kJ_per_mol": 445, "log10_of_the_prefactor_of_exp(−ΔH/RT)_per_s": 20.3}}}, "species": [{"species": "WO2(OiPr)2", "name": "diisopropoxodioxotungsten", "formula": "C6H14O4W", "spin": "singlet", "starts_relaxed": {"by the learned potential": 44, "by DFT, until clearly higher": 3}, "in_PBE0-D3(BJ)": {"bonds_to_the_centre": [{"ligand": "O", "count": 2, "distances_Å": {"W–O": 1.706}, "bond_order": 1.73, "relaxed_force_constant_N_per_m": 871, "ligand's_intrinsic_charge_e": -0.65}, {"ligand": "OiPr", "count": 2, "distances_Å": {"W–O": 1.854}, "bond_order": 0.92, "relaxed_force_constant_N_per_m": 453, "ligand's_intrinsic_charge_e": -0.31}], "angles_degrees": {"O–W–O": [108, 109, 110]}, "centre's_charge_e": {"intrinsic": 1.92, "Bader": 2.94}, "dipole_moment_D": 3.15, "highest_filled_level_eV": -8.36, "orbital_gap_eV": 7.33, "zero_point_energy_kJ_per_mol": 533.9, "entropy_at_298_K_J_per_mol_K": 513, "strongest_harmonic_infrared_bands_[cm⁻¹,km/mol]": [[581, 103], [991, 155], [1000, 100], [1012, 504], [1143, 511]], "atoms_Å": "W 0.000 0.000 0.000; O 1.126 0.060 1.281; O -0.110 1.565 -0.672; C 0.157 -0.606 -3.582; C 1.160 -1.154 -2.592; C 2.442 -0.351 -2.545; O 0.576 -1.203 -1.288; H -0.099 0.426 -3.330; H -0.754 -1.205 -3.582; H 0.577 -0.619 -4.589; H 1.389 -2.196 -2.835; H 2.225 0.693 -2.302; H 2.940 -0.379 -3.516; H 3.122 -0.752 -1.794; C -1.712 -1.625 2.784; C -2.340 -0.572 1.899; C -2.338 0.804 2.528; O -1.657 -0.528 0.643; H -2.260 -1.701 3.725; H -1.729 -2.601 2.297; H -0.676 -1.362 3.010; H -3.365 -0.860 1.649; H -2.755 1.543 1.844; H -2.934 0.801 3.442; H -1.319 1.101 2.787"}}, {"species": "WO2(OiPr)", "name": "isopropoxodioxotungsten", "formula": "C3H7O3W", "spin": "doublet", "⟨S²⟩_in_ωB97M-V": 0.754, "starts_relaxed": {"by the learned potential": 32, "by DFT, until clearly higher": 3}, "in_PBE0-D3(BJ)": {"bonds_to_the_centre": [{"ligand": "O", "count": 2, "distances_Å": {"W–O": 1.703}, "bond_order": 1.81, "relaxed_force_constant_N_per_m": 872, "ligand's_intrinsic_charge_e": -0.64}, {"ligand": "OiPr", "count": 1, "distances_Å": {"W–O": 1.849}, "bond_order": 0.95, "relaxed_force_constant_N_per_m": 445, "ligand's_intrinsic_charge_e": -0.3}], "angles_degrees": {"O–W–O": [112, 117, 120]}, "centre's_charge_e": {"intrinsic": 1.57, "Bader": 2.41}, "centre's_intrinsic_spin_population": 1.04, "dipole_moment_D": 5.04, "highest_filled_level_eV": -7.15, "orbital_gap_eV": 3.92, "zero_point_energy_kJ_per_mol": 273.5, "entropy_at_298_K_J_per_mol_K": 416, "strongest_harmonic_infrared_bands_[cm⁻¹,km/mol]": [[996, 199], [1020, 285], [1160, 212], [1195, 31], [3138, 27]], "atoms_Å": "W 0.000 0.000 0.000; O -0.347 -0.441 1.608; O 1.469 0.852 -0.129; C -1.889 -2.956 -0.722; C -0.833 -2.488 -1.696; C 0.386 -3.384 -1.727; O -0.417 -1.162 -1.377; H -2.234 -3.955 -0.991; H -1.485 -2.995 0.292; H -2.750 -2.285 -0.728; H -1.258 -2.417 -2.702; H 0.826 -3.459 -0.730; H 1.137 -2.991 -2.412; H 0.106 -4.386 -2.055"}}, {"species": "OiPr", "name": "isopropoxyl radical", "formula": "C3H7O", "smiles": "CC(C)[O]", "spin": "doublet", "⟨S²⟩_in_ωB97M-V": 0.754}], "run_times": ["search over shapes, conformers and spins, with the learned potential OrbMol-v2, 3 runs (11 to 25 atoms): 14 to 285 s each on 4 vCPUs (AMD EPYC).", "PBE0-D3(BJ) relaxations and vibrations, in the DFT code (25 atoms): 589 s on 16 vCPUs (AMD EPYC).", "single points in four functionals, with PBE0's charges and bond orders, in the DFT code (25 atoms): 186 s on 16 vCPUs (AMD EPYC).", "PBE0-D3(BJ) relaxations and vibrations, in the DFT code (14 atoms): 682 s on 8 vCPUs (AMD EPYC).", "single points in four functionals, with PBE0's charges and bond orders, in the DFT code (14 atoms): 196 s on 8 vCPUs (AMD EPYC).", "PBE0-D3(BJ) relaxations and vibrations, in the DFT code (11 atoms): 35 s on 4 vCPUs (AMD EPYC).", "single points in four functionals, with PBE0's charges and bond orders, in the DFT code (11 atoms): 49 s on 4 vCPUs (AMD EPYC).", "PBE0 single points without and with spin–orbit coupling, in the DFT code (25 atoms): 29 s on 8 vCPUs (AMD EPYC).", "CCSD(T) in a triple-zeta basis, and MP2 in a quadruple-zeta one, in the DFT code (25 atoms): 47 s on one H200.", "PBE0 single points without and with spin–orbit coupling, in the DFT code, 2 runs (11 to 14 atoms): 33 to 111 s each on 4 vCPUs (AMD EPYC).", "CCSD(T) in a triple-zeta basis, and MP2 in a quadruple-zeta one, in the DFT code, in which at least one calculation stopped for want of memory (14 atoms): 146 s on 16 vCPUs (AMD EPYC).", "CCSD(T) in a triple-zeta basis, and MP2 in a quadruple-zeta one, in the DFT code (14 atoms): 924 s on 32 vCPUs (AMD EPYC).", "CCSD(T) in a triple-zeta basis, and MP2 in a quadruple-zeta one, in the DFT code (11 atoms): 95 s on 8 vCPUs (AMD EPYC).", "PBE0-D3(BJ) single points of the two unrelaxed fragments, in the DFT code (14 atoms): 18 s on 8 vCPUs (AMD EPYC)."]}